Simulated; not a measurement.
{"material": "amorphous Hf₀.₆Si₀.₄O₂ on 4H-SiC", "family": "amorphous insulators on GaN and silicon carbide", "design": {"channel": "4H-SiC", "host": "Hf", "guest": "Si", "share": 0.4, "nitrogen": 0}, "what": "one cell of amorphous Hf₀.₆Si₀.₄O₂", "formula": "Hf21O70Si14", "method": "Quenched from the melt with the learned potential PET-MAD, which also gave the vibrations, and relaxed with its cell in r²SCAN (our DFT code). The gap with vibrations is from one snapshot, so its difference from the gap at rest is noisy. A gap is at Γ. It passes over one filled level for every 20 anions, and up to as many empty ones that are spread over fewer than ten atoms. The optical permittivity is from r²SCAN in VASP.", "check_against_measurements": {"summary": "Barriers for holes were compared with 18 photoemission values from three groups, mostly of simple oxides on GaN. A change of insulator within one group's values was 0.63 eV off, against 1.03 eV for predicting no change, but among the metal oxides alone it was hardly better than predicting no change. Barriers for electrons failed the same check (1.6 eV off, no better than no change), and oxynitrides, the interface's own dipole and the other properties are unchecked.", "properties": {"barrier for holes": {"bar": "missed, with an error in a change of 0.63 eV, where 0.5 was allowed and predicting no change gives 1.03", "least_change_taken_as_resolved": "0.65 eV"}}, "failed": {"barrier for electrons": "an error in a change of 1.63 eV, against a bar of 0.50 and 1.60 for predicting no change"}}, "caveats": ["The hybrid's gaps of these glasses can miss those of real films by about 2 eV either way. Silica's is 9.9 eV against a measured 8.9 (Afanas'ev and Stesmans, 2000), and MgO's barriers on GaN are 2.3 eV for holes and 0.1 for electrons, against a measured 1.2 and 2.8 (Supardan and colleagues, 2019)."], "caution": "Some of these results are doubtful; see the notes after them.", "quench_ps": 13.8, "partly_crystallised": false, "density_g_cm3": 5.82, "optical_permittivity_zz": 3.132, "gap_ev": {"r2scan": 4.897, "hse06": 6.076, "dielectric_dependent_pbe0": 7.546, "dielectric_dependent_pbe0_with_vibrations": 7.311}, "cations": {"Hf": {"anions_around": 5.81, "median_bond_angstrom": 2.072}, "Si": {"anions_around": 4.0, "median_bond_angstrom": 1.624}}, "largest_force_left_ev_angstrom": 0.029, "structure_from_learned_potential": {"lattice_angstrom": [[11.49, 0.0, 0.0], [0.0, 11.49, 0.0], [0.0, 0.0, 11.49]], "sites_fractional": [["O", 0.2058, 0.0344, 0.553], ["Hf", 0.3214, 0.7246, 0.1456], ["Hf", 0.7139, 0.5354, 0.3073], ["O", 0.9879, 0.7002, 0.325], ["Hf", 0.0859, 0.082, 0.4143], ["O", 0.9347, 0.1744, 0.9916], ["O", 0.7543, 0.1403, 0.7116], ["Hf", 0.5686, 0.0583, 0.104], ["O", 0.7407, 0.2699, 0.9128], ["O", 0.4482, 0.9365, 0.623], ["Hf", 0.1476, 0.1494, 0.6799], ["O", 0.9446, 0.114, 0.2995], ["O", 0.421, 0.7549, 0.468], ["Hf", 0.317, 0.0689, 0.9424], ["O", 0.8685, 0.8735, 0.9002], ["O", 0.8443, 0.756, 0.4839], ["O", 0.025, 0.3107, 0.167], ["O", 0.6726, 0.4894, 0.9382], ["O", 0.2712, 0.4088, 0.4708], ["Hf", 0.6978, 0.8782, 0.9197], ["O", 0.6886, 0.7024, 0.9342], ["O", 0.7903, 0.6947, 0.7127], ["Hf", 0.7787, 0.069, 0.3416], ["O", 0.6387, 0.2087, 0.1361], ["O", 0.2711, 0.1361, 0.7958], ["O", 0.1665, 0.3169, 0.6555], ["O", 0.0279, 0.6932, 0.6356], ["Si", 0.1842, 0.3758, 0.3633], ["O", 0.623, 0.4584, 0.1821], ["O", 0.7503, 0.6696, 0.1691], ["O", 0.0943, 0.4893, 0.3512], ["Si", 0.3718, 0.4848, 0.9932], ["Si", 0.2576, 0.4137, 0.6104], ["Si", 0.925, 0.8155, 0.3816], ["O", 0.0873, 0.8657, 0.8516], ["O", 0.1759, 0.0728, 0.2485], ["O", 0.9676, 0.3781, 0.8875], ["O", 0.5908, 0.4828, 0.6908], ["Si", 0.4877, 0.6897, 0.3666], ["O", 0.3296, 0.9573, 0.3614], ["Hf", 0.6652, 0.8158, 0.2318], ["O", 0.8814, 0.8827, 0.6712], ["O", 0.7974, 0.0103, 0.4936], ["O", 0.4892, 0.1117, 0.9494], ["O", 0.5012, 0.3057, 0.3415], ["O", 0.1279, 0.2518, 0.391], ["Si", 0.9399, 0.4187, 0.168], ["Hf", 0.3217, 0.8891, 0.5215], ["O", 0.02, 0.9132, 0.4171], ["O", 0.4486, 0.3689, 0.0448], ["Si", 0.297, 0.9972, 0.2299], ["Hf", 0.0732, 0.51, 0.9367], ["O", 0.0022, 0.1429, 0.5552], ["O", 0.1973, 0.6606, 0.2375], ["Si", 0.7891, 0.7898, 0.6081], ["Si", 0.6079, 0.306, 0.4337], ["O", 0.1738, 0.6821, 0.4593], ["Hf", 0.998, 0.9997, 0.9323], ["O", 0.3911, 0.5582, 0.1144], ["O", 0.7032, 0.2107, 0.395], ["Si", 0.8752, 0.2948, 0.9538], ["Si", 0.1102, 0.6306, 0.342], ["O", 0.8656, 0.4635, 0.2761], ["O", 0.0084, 0.086, 0.7716], ["O", 0.5392, 0.2794, 0.7906], ["Si", 0.1591, 0.6664, 0.5992], ["Hf", 0.0399, 0.1337, 0.146], ["O", 0.6686, 0.4344, 0.4321], ["O", 0.2701, 0.889, 0.1457], ["Hf", 0.7908, 0.5872, 0.0185], ["O", 0.4772, 0.7632, 0.2417], ["O", 0.5209, 0.7509, 0.7558], ["Hf", 0.6358, 0.1422, 0.8321], ["Hf", 0.4295, 0.4229, 0.2405], ["O", 0.3936, 0.069, 0.1521], ["Hf", 0.9566, 0.7411, 0.7875], ["Hf", 0.5868, 0.5979, 0.8154], ["Hf", 0.2388, 0.7814, 0.8397], ["O", 0.6367, 0.9921, 0.2615], ["O", 0.5597, 0.2862, 0.5649], ["O", 0.9674, 0.9855, 0.0985], ["O", 0.9128, 0.6185, 0.9051], ["Hf", 0.6256, 0.3498, 0.0422], ["O", 0.2364, 0.4554, 0.9653], ["O", 0.2674, 0.3752, 0.2494], ["Si", 0.5541, 0.8674, 0.6837], ["O", 0.657, 0.8382, 0.5912], ["O", 0.7016, 0.0463, 0.9722], ["O", 0.6125, 0.9552, 0.7832], ["O", 0.113, 0.644, 0.8361], ["Hf", 0.8776, 0.0561, 0.6382], ["O", 0.3353, 0.9151, 0.8818], ["O", 0.8311, 0.3815, 0.0693], ["O", 0.4414, 0.5441, 0.8866], ["O", 0.1507, 0.0833, 0.0052], ["O", 0.3824, 0.3936, 0.6691], ["O", 0.2093, 0.5429, 0.6429], ["O", 0.61, 0.8737, 0.0739], ["Si", 0.5193, 0.3614, 0.6775], ["O", 0.989, 0.5302, 0.0933], ["O", 0.6331, 0.6925, 0.3684], ["O", 0.2792, 0.7043, 0.9839], ["O", 0.4504, 0.5572, 0.3462], ["O", 0.2446, 0.7727, 0.6518], ["O", 0.8241, 0.872, 0.2946]]}, "structure_after_r2scan": {"lattice_angstrom": [[11.013, -0.135, 0.02], [-0.135, 11.445, 0.028], [0.02, 0.028, 11.911]], "sites_fractional": [["O", 0.2098, 0.0209, 0.5554], ["Hf", 0.2999, 0.7204, 0.1406], ["Hf", 0.7256, 0.5445, 0.3025], ["O", 0.9857, 0.6935, 0.3415], ["Hf", 0.101, 0.075, 0.412], ["O", 0.9481, 0.1861, 0.9803], ["O", 0.7597, 0.1584, 0.7085], ["Hf", 0.5762, 0.0584, 0.0951], ["O", 0.7436, 0.2771, 0.9104], ["O", 0.426, 0.9134, 0.6286], ["Hf", 0.1537, 0.1292, 0.6789], ["O", 0.9465, 0.106, 0.3024], ["O", 0.4201, 0.7587, 0.4507], ["Hf", 0.3167, 0.0499, 0.9497], ["O", 0.8564, 0.8825, 0.8829], ["O", 0.8326, 0.7497, 0.4885], ["O", 0.0303, 0.3067, 0.1697], ["O", 0.6868, 0.4938, 0.9398], ["O", 0.286, 0.3995, 0.476], ["Hf", 0.6769, 0.8772, 0.9064], ["O", 0.7023, 0.7061, 0.9414], ["O", 0.7764, 0.6893, 0.7166], ["Hf", 0.7741, 0.0686, 0.3478], ["O", 0.6508, 0.2091, 0.1333], ["O", 0.2675, 0.0825, 0.7978], ["O", 0.1919, 0.2949, 0.6596], ["O", 0.0103, 0.6967, 0.6344], ["Si", 0.1899, 0.3757, 0.3747], ["O", 0.6339, 0.4646, 0.1795], ["O", 0.7632, 0.6773, 0.1668], ["O", 0.099, 0.4901, 0.3795], ["Si", 0.3827, 0.4874, 0.9876], ["Si", 0.2622, 0.4088, 0.6092], ["Si", 0.9209, 0.811, 0.3917], ["O", 0.0891, 0.8669, 0.8524], ["O", 0.1738, 0.0801, 0.241], ["O", 0.9743, 0.4004, 0.8895], ["O", 0.6147, 0.4831, 0.6984], ["Si", 0.4831, 0.6942, 0.3498], ["O", 0.2981, 0.9571, 0.364], ["Hf", 0.6681, 0.8194, 0.2198], ["O", 0.8717, 0.8806, 0.6669], ["O", 0.7817, 0.0106, 0.4967], ["O", 0.4839, 0.1232, 0.9543], ["O", 0.5004, 0.313, 0.334], ["O", 0.1332, 0.2481, 0.3967], ["Si", 0.9506, 0.4187, 0.1622], ["Hf", 0.3012, 0.8658, 0.518], ["O", 0.0232, 0.9072, 0.4252], ["O", 0.4567, 0.3746, 0.0435], ["Si", 0.2868, 0.9893, 0.2305], ["Hf", 0.092, 0.5327, 0.9371], ["O", 0.0093, 0.1291, 0.5529], ["O", 0.2082, 0.6588, 0.2646], ["Si", 0.7793, 0.7824, 0.6096], ["Si", 0.6072, 0.3149, 0.4279], ["O", 0.1748, 0.6933, 0.4802], ["Hf", 0.9876, 0.0073, 0.9289], ["O", 0.3874, 0.5646, 0.104], ["O", 0.7008, 0.2141, 0.3953], ["Si", 0.8845, 0.3056, 0.9478], ["Si", 0.1146, 0.6308, 0.3658], ["O", 0.8757, 0.4653, 0.2664], ["O", 0.0021, 0.0799, 0.7676], ["O", 0.53, 0.2767, 0.7722], ["Si", 0.1477, 0.6583, 0.6182], ["Hf", 0.0305, 0.1299, 0.1457], ["O", 0.676, 0.4427, 0.4224], ["O", 0.2416, 0.8792, 0.1571], ["Hf", 0.8059, 0.5952, 0.0253], ["O", 0.4677, 0.7656, 0.2288], ["O", 0.5431, 0.7701, 0.7872], ["Hf", 0.6356, 0.1513, 0.8236], ["Hf", 0.4317, 0.4272, 0.2311], ["O", 0.3953, 0.0477, 0.1518], ["Hf", 0.952, 0.7502, 0.7856], ["Hf", 0.6135, 0.6006, 0.8174], ["Hf", 0.2383, 0.7762, 0.8479], ["O", 0.6404, 0.9939, 0.2503], ["O", 0.5541, 0.3033, 0.555], ["O", 0.9351, 0.9955, 0.0877], ["O", 0.933, 0.6459, 0.9204], ["Hf", 0.6394, 0.3518, 0.0461], ["O", 0.2465, 0.4479, 0.9536], ["O", 0.2629, 0.3848, 0.2565], ["Si", 0.5465, 0.8716, 0.6879], ["O", 0.6423, 0.8283, 0.5945], ["O", 0.6977, 0.047, 0.9571], ["O", 0.6054, 0.9755, 0.7676], ["O", 0.1194, 0.6398, 0.8045], ["Hf", 0.8705, 0.0568, 0.6338], ["O", 0.3504, 0.8842, 0.9286], ["O", 0.8396, 0.3808, 0.0669], ["O", 0.4522, 0.5585, 0.8883], ["O", 0.1476, 0.071, 0.0113], ["O", 0.3916, 0.4268, 0.6683], ["O", 0.1824, 0.5239, 0.6304], ["O", 0.6113, 0.876, 0.0664], ["Si", 0.5259, 0.3717, 0.6712], ["O", 0.0029, 0.5324, 0.0923], ["O", 0.6336, 0.7007, 0.3522], ["O", 0.2114, 0.6847, 0.9946], ["O", 0.4497, 0.5588, 0.3344], ["O", 0.2456, 0.7606, 0.666], ["O", 0.8246, 0.8698, 0.3038]]}, "notes_on_the_results": {"known_limit": "Against 12 measured cases on GaN and SiC, ten of this method's conduction edges were within about 0.8 eV, as often high as low. MgO's was about 3 eV too low, and that of an oxide of Al and Ti 1.5 eV too high. So a change in the barrier for electrons between insulators was no better than predicting none. "}, "run_times": ["r²SCAN and HSE06 on the channel's crystal in our DFT code (8 atoms): 8 s on 16 vCPUs (Intel Xeon).", "melt, quench and vibrations of the glass with PET-MAD, 6 runs (105 atoms): 1,187 to 1,259 s each on 4 vCPUs (Intel Xeon).", "r²SCAN relaxation of the glass in our DFT code, 6 runs (105 atoms): 178 to 429 s each on 16 vCPUs (AMD EPYC, Intel Xeon).", "levels of the glass in our DFT code, once with HSE06 and twice with dielectric-dependent PBE0, 6 runs (105 atoms): 356 to 573 s each on 16 vCPUs (AMD EPYC, Intel Xeon).", "melt and quench of the insulator on the channel with PET-MAD, 10 runs (279 atoms): 762 to 1,718 s each on 16 vCPUs (AMD EPYC, Intel Xeon).", "r²SCAN relaxation of the stack in our DFT code, 10 runs (375 atoms): 194 to 425 s each on 16 vCPUs (AMD EPYC, Intel Xeon)."]}